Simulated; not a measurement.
{"material": "GaN with Sc on 33.3% of the cation sites, as a (0001) film at 0% biaxial strain", "series": ["GaN with n Sc on cation sites, in a cell of 48 formula units, as a film at 0% strain: the number n changes", "GaN with 16 X on cation sites, in a cell of 48 formula units, as a film at 0% strain: the element X changes", "GaN with 16 Sc on cation sites, in a cell of 48 formula units, as a film: the strain changes"], "method": "Plane-wave PAW DFT in our DFT code, with static nuclei, in a neutral periodic cell of 48 formula units, Ga32Sc16N48. Structures were searched with the learned potential PET-MAD, which also proposed the steps, and relaxed on r²SCAN+rVV10's forces at the k-point (¼, ¼, ¼). Values in r²SCAN, PBEsol and LDA are each relaxed again in that functional, on its own lattice, and HSE06's are single points on the r²SCAN+rVV10 structures. Energies, gaps and charges are taken on four k-points that include Γ, after a search for lower electronic states, which also tries spin in the main method, and in the others if the gap is narrow. A gap is between the last filled and the first empty level there, a defect's included. The smooth cutoff is centred at 570 eV, or 510 eV in HSE06. The film is a bulk cell with no surfaces, whose plane is held at this strain from the same composition's stress-free wurtzite phase (positive is tensile). Its height is free. The cations are in one fixed quasi-random arrangement. Coordinations are Hoppe's effective ones, with their weighted bond lengths. The dopants' and vacancies' sites aren't searched again in the reversed state, so it can differ in energy. Uniform reversal is a climbing elastic band on which the columns of atoms along c are held in step. The atoms are otherwise free. A barrier is its top over the starting state. That top wasn't tested for a second unstable direction, so a lower way may lie beside it. The polarisation is half the charge that a reversal moves along c, by Berry phases. Those phases, and the images' and the reversed state's energies, are at (¼, ¼, ¼). The steepest slope is the field along c at which the band's own path would run downhill throughout. Nothing is relaxed in a field, so it only estimates the intrinsic coercive field. Real films switch by nuclei and moving walls, at lower fields. The free path holds no atoms, and its barrier depends on the cell's size. It was searched with PET-MAD, on which its way between the saddles rests. The other methods have only the saddle that is highest in the main one.", "known_errors": ["The checks against measurements give mean differences, for r²SCAN+rVV10 unless another method is named. Our marks were set beforehand. A value's is in brackets, and changes between compositions or stresses have to be within 50% of their size, with 80% going the right way.", "The polarisation, against the remanent one of AlScN, AlBN, AlYN, AlGdN, GaScN and ZnMgO films: 7% off on 15 values (mark 10%); the changes are 37% off; 6 of 6 go the right way. This met our marks.", "The steepest slope of a uniform reversal's energy against its polarisation, in stress-free cells, against alloy films' coercive fields: 4.0 times as large on 9 values (mark 50%). This missed our marks. In clamped AlScN it's 6 times. Films switch by nuclei and moving walls.", "That slope's relative changes, against those of coercive fields: the changes are 39% off; 12 of 14 go the right way. This met our marks.", "Barriers have no measured values. Other dopants weren't checked, nor the effects of vacancies.", "VASP's r²SCAN+rVV10 differs by 1% on 6 barriers (of 228 meV per formula unit on average).", "In undoped crystals, on 24 barriers (of 409 meV per formula unit on average), the differences from the RPA are 3% for r²SCAN+rVV10, 4% for r²SCAN, 8% for PBEsol, 4% for LDA and 2% for HSE06.", "The free path is searched twice, the second time harder, and the lower sound one is kept. ", "Our DFT code warns that the Berry phases' mesh is coarse, but 2×2×4 k-points changed 7 polarisations by 0.2% at most.", "Another quasi-random arrangement of the dopants changed 12 uniform barriers by 4% on average, and 19 meV per formula unit at most."], "starting_state": {"r²SCAN+rVV10": {"a_A": 3.299, "c_A": 5.19, "c_over_a": 1.573, "mean_u": 0.3864, "least_and_most_buckling_of_a_column_A": [0.46, 0.65], "volume_per_cation_site_A3": 24.46, "by_element": {"Ga": {"coordination": 4.0, "bond_A": 1.96, "bader_charge_e": 1.64}, "Sc": {"coordination": 4.0, "bond_A": 2.076, "bader_charge_e": 1.89}, "N": {"coordination": 3.9, "bond_A": 1.991, "bader_charge_e": -1.73}}, "mean_stress_in_the_plane_GPa": 0.0}, "gap_eV": {"r²SCAN+rVV10": 2.93, "HSE06": 3.74}}, "uniform_reversal": {"by the layered hexagonal structure": {"motion": "Each buckled layer flattens, and buckles the other way.", "barrier_meV_per_formula_unit": {"r²SCAN+rVV10": 319.8, "r²SCAN": 324.3, "PBEsol": 300.1, "LDA": 308.5, "HSE06": 329.1}, "polarisation_uC_per_cm2": {"r²SCAN+rVV10": 116.5, "r²SCAN": 116.6, "PBEsol": 116.8, "LDA": 118.6}, "steepest_slope_as_a_field_there_and_back_MV_per_cm": {"r²SCAN+rVV10": [25.7, 25.7], "r²SCAN": [26.0, 26.0], "PBEsol": [24.0, 24.1], "LDA": [25.0, 25.0]}, "reversed_state's_energy_meV_per_formula_unit": {"r²SCAN+rVV10": 0.6, "r²SCAN": 0.6, "PBEsol": 0.5, "LDA": 0.6}, "r²SCAN+rVV10": {"anions'_mean_travel_against_the_cations_A": 1.18, "effective_charge_of_an_anion_over_that_travel_e": -3.02, "images": {"charge_switched_uC_per_cm2": [0.0, 6.4, 18.4, 38.4, 63.1, 89.7, 116.7, 142.9, 169.1, 194.0, 214.3, 226.5, 233.1], "energy_meV_per_formula_unit": [0.0, 11.8, 48.9, 120.0, 214.0, 290.9, 319.7, 292.5, 217.7, 123.8, 50.8, 12.7, 0.6], "largest_force_left_eV_per_A": 0.03}}, "top": {"r²SCAN+rVV10": {"a_A": 3.299, "c_A": 4.829, "c_over_a": 1.464, "mean_u": 0.5002, "least_and_most_buckling_of_a_column_A": [-0.01, 0.0], "volume_per_cation_site_A3": 22.76, "by_element": {"Ga": {"coordination": 3.1, "bond_A": 1.87, "bader_charge_e": 1.68}, "Sc": {"coordination": 4.0, "bond_A": 2.047, "bader_charge_e": 1.88}, "N": {"coordination": 3.2, "bond_A": 1.916, "bader_charge_e": -1.75}}, "mean_stress_in_the_plane_GPa": -20.3}, "gap_eV": {"r²SCAN+rVV10": 2.48, "HSE06": 3.25}}}}, "lowest_free_path_found": {"search": "PET-MAD relaxed 10 paths, towards 1 reversed state. The one that was kept, by its r²SCAN+rVV10 top, began as the route by the layered hexagonal structure, taken by single columns. It has 18 high summits in PET-MAD, of which r²SCAN+rVV10 refined 1.", "barrier_meV_per_formula_unit": {"r²SCAN+rVV10": 87.6, "r²SCAN": 83.4, "PBEsol": 81.8, "LDA": 86.9, "HSE06": 81.8}, "r²SCAN+rVV10": {"barrier_eV_per_cell": 4.2, "barrier_over_the_lowest_uniform_one": 0.27, "columns_at_the_top": {"under a fifth of the way": 7, "on their way": 1, "over four fifths of the way": 16}}, "top": {"r²SCAN+rVV10": {"a_A": 3.299, "c_A": 5.245, "c_over_a": 1.59, "mean_u": 0.5439, "least_and_most_buckling_of_a_column_A": [-0.68, 0.63], "volume_per_cation_site_A3": 24.72, "by_element": {"Ga": {"coordination": 3.9, "bond_A": 1.948, "bader_charge_e": 1.65}, "Sc": {"coordination": 4.0, "bond_A": 2.073, "bader_charge_e": 1.89}, "N": {"coordination": 3.8, "bond_A": 1.981, "bader_charge_e": -1.73}}, "mean_stress_in_the_plane_GPa": -2.1}, "gap_eV": {"r²SCAN+rVV10": 2.61, "HSE06": 3.4}}}, "changes": {"from": "GaN with Sc on 33.3% of the cation sites, stress-free", "the barrier to uniform reversal by the layered hexagonal structure, in meV per formula unit": {"r²SCAN+rVV10": 120.1, "r²SCAN": 112.9, "PBEsol": 118.6, "LDA": 127.7, "HSE06": 120.1, "methods_agree_on_the_sign": "yes"}, "the barrier on the lowest free path found, in meV per formula unit": {"r²SCAN+rVV10": -0.5, "r²SCAN": -0.1, "PBEsol": -0.3, "LDA": -0.2, "HSE06": 0.9, "methods_agree_on_the_sign": "too close to tell"}, "the polarisation that reverses by the layered hexagonal structure, in μC/cm²": {"r²SCAN+rVV10": 0.0, "r²SCAN": 0.0, "PBEsol": 0.0, "LDA": -0.1, "methods_agree_on_the_sign": "too close to tell"}}, "r²SCAN+rVV10_structure_at_the_top_by_the_layered_hexagonal_structure": {"cell_A": [[9.897, 0.0, 0.0], [0.0, 11.429, 0.0], [0.0, 0.0, 9.658]], "fractional_positions": {"Ga": "0.0017 0.0162 0.9687; 0.1646 0.2518 0.9658; 0.0000 0.1616 0.2310; 0.9922 0.0034 0.4736; 0.1607 0.2500 0.4758; 0.9921 0.1716 0.7116; 0.1575 0.4188 0.7154; 0.9996 0.6744 0.2126; 0.1633 0.9224 0.2263; 0.9901 0.4995 0.4646; 0.9961 0.6676 0.7266; 0.1612 0.9208 0.7161; 0.3321 0.1638 0.2189; 0.4982 0.4044 0.2285; 0.5070 0.2452 0.4823; 0.3351 0.4969 0.9717; 0.5022 0.7393 0.9727; 0.5028 0.9192 0.2192; 0.5080 0.7499 0.4709; 0.5065 0.9134 0.7232; 0.8358 0.2513 0.9788; 0.6666 0.1610 0.2132; 0.6724 0.9977 0.4733; 0.8281 0.2477 0.4651; 0.6738 0.1642 0.7330; 0.8353 0.4166 0.7215; 0.6635 0.4986 0.9782; 0.8370 0.9218 0.2124; 0.6705 0.4992 0.4682; 0.8307 0.7522 0.4690; 0.6778 0.6696 0.7222; 0.8380 0.9203 0.7296", "Sc": "0.1639 0.4107 0.2250; 0.9991 0.4970 0.9723; 0.1666 0.7568 0.9701; 0.1574 0.7526 0.4718; 0.3328 0.9970 0.9698; 0.5011 0.2526 0.9693; 0.3384 0.0009 0.4717; 0.3281 0.1689 0.7217; 0.5091 0.4181 0.7189; 0.3361 0.6652 0.2247; 0.3338 0.4926 0.4730; 0.3366 0.6683 0.7187; 0.6683 0.9976 0.9697; 0.8289 0.4117 0.2229; 0.8329 0.7553 0.9714; 0.6682 0.6659 0.2236", "N": "0.9993 0.0010 0.2254; 0.1664 0.2349 0.2278; 0.9946 0.1676 0.4741; 0.1490 0.4138 0.4570; 0.9993 0.0070 0.7172; 0.1507 0.2578 0.7142; 0.0000 0.1774 0.9688; 0.1777 0.4126 0.9842; 0.9962 0.5127 0.2072; 0.1618 0.7580 0.2228; 0.9851 0.6606 0.4766; 0.1562 0.9266 0.4697; 0.9968 0.5017 0.7306; 0.1578 0.7559 0.7192; 0.0013 0.6675 0.9633; 0.1545 0.9281 0.9730; 0.3355 0.9998 0.2237; 0.4984 0.2416 0.2136; 0.3340 0.1782 0.4857; 0.5146 0.4078 0.4887; 0.3354 0.9893 0.7189; 0.5114 0.2430 0.7373; 0.3234 0.1696 0.9552; 0.4994 0.4253 0.9581; 0.3422 0.4898 0.2418; 0.5004 0.7599 0.2256; 0.3406 0.6717 0.4726; 0.5141 0.9127 0.4750; 0.3224 0.4935 0.7031; 0.5162 0.7498 0.7181; 0.3381 0.6586 0.9704; 0.4998 0.8995 0.9676; 0.6679 0.9975 0.2132; 0.8333 0.2360 0.2289; 0.6665 0.1606 0.4685; 0.8316 0.4129 0.4615; 0.6704 0.0000 0.7301; 0.8297 0.2537 0.7151; 0.6776 0.1699 0.9776; 0.8214 0.4121 0.9833; 0.6521 0.4908 0.2282; 0.8408 0.7600 0.2107; 0.6709 0.6647 0.4604; 0.8335 0.9152 0.4748; 0.6832 0.5092 0.7179; 0.8360 0.7559 0.7301; 0.6632 0.6591 0.9852; 0.8481 0.9284 0.9675"}}, "run_times": ["one route's r²SCAN+rVV10 relaxations and elastic bands in our DFT code, with starts and steps from PET-MAD (96 atoms): 1,992 s on 8 vCPUs (Intel Xeon).", "a search for paths with PET-MAD, and its r²SCAN+rVV10 saddles in our DFT code, 2 runs (96 atoms): 3,470 to 9,268 s each on 8 vCPUs (AMD EPYC, Intel Xeon).", "r²SCAN+rVV10 single points in our DFT code, with a search for lower electronic states and Bader charges (96 atoms): 1,263 s on 8 vCPUs (Intel Xeon).", "the phases, bands and saddle relaxed again in r²SCAN, in our DFT code, with steps from PET-MAD (96 atoms): 556 s on 8 vCPUs (AMD EPYC).", "r²SCAN single points in our DFT code, with a search for lower electronic states (96 atoms): 643 s on 8 vCPUs (Intel Xeon).", "the phases, bands and saddle relaxed again in PBEsol, in our DFT code, with steps from PET-MAD (96 atoms): 606 s on 8 vCPUs (Intel Xeon).", "PBEsol single points in our DFT code, with a search for lower electronic states (96 atoms): 67 s on 8 vCPUs (Intel Xeon).", "the phases, bands and saddle relaxed again in LDA, in our DFT code, with steps from PET-MAD (96 atoms): 488 s on 8 vCPUs (Intel Xeon).", "LDA single points in our DFT code, with a search for lower electronic states (96 atoms): 94 s on 8 vCPUs (Intel Xeon).", "HSE06 single points in our DFT code, with a search for lower electronic states (96 atoms): 1,062 s on 16 vCPUs (AMD EPYC).", "r²SCAN+rVV10 single points in our DFT code, with a search for lower electronic states and Berry phases (96 atoms): 1,173 s on 8 vCPUs (Intel Xeon).", "r²SCAN single points in our DFT code, with a search for lower electronic states and Berry phases (96 atoms): 1,000 s on 8 vCPUs (Intel Xeon).", "PBEsol single points in our DFT code, with a search for lower electronic states and Berry phases (96 atoms): 141 s on 8 vCPUs (AMD EPYC).", "LDA single points in our DFT code, with a search for lower electronic states and Berry phases (96 atoms): 367 s on 8 vCPUs (Intel Xeon)."]}